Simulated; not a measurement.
{"formula": "C18H22N8O2S2", "space_group": "P-1", "property": "band gap", "method": {"name": "HSE06, without phonons or spin–orbit coupling, but for the values that name the coupling", "program": "dft", "known_error": "In our tests on crystals of molecules or rare-gas atoms, HSE06's gap was 2 to 4.6 eV narrower than our G₀W₀'s and 3.8 narrower than one measured band gap, though 0.3 above one edge of absorption."}, "notes": ["Coordinates of k are in the reciprocal axes of the conventional cell."], "values": {"band_gap_eV": 4.19, "gap_type": "indirect", "valence_top_at": "zone-boundary point k = (0.5, 0.5, 0)", "conduction_bottom_at": "zone-boundary point k = (0.5, 0, 0.5)", "least_direct_gap_eV": 4.29, "least_direct_gap_at": "zone-boundary point k = (0.5, 0.5, 0)", "band_gap_with_spin_orbit_eV": 4.19}, "structure": {"cell": {"a": 7.274, "b": 7.967, "c": 9.518, "alpha": 72.52, "beta": 71.36, "gamma": 67.73}, "sites": [["C", "2i", 0.0971, 0.4623, 0.0288], ["C", "2i", 0.2137, 0.2531, 0.375], ["C", "2i", 0.2291, 0.1471, 0.6442], ["C", "2i", 0.2453, 0.989, 0.7653], ["C", "2i", 0.2478, 0.9527, 0.9189], ["C", "2i", 0.2579, 0.9274, 0.4966], ["C", "2i", 0.259, 0.82, 0.7404], ["C", "2i", 0.2799, 0.5025, 0.908], ["C", "2i", 0.2885, 0.663, 0.358], ["H", "2i", 0.0723, 0.52, 0.1266], ["H", "2i", 0.0752, 0.2721, 0.3423], ["H", "2i", 0.1353, 0.3117, 0.0675], ["H", "2i", 0.1648, 0.6338, 0.4517], ["H", "2i", 0.2409, 0.0453, 0.9845], ["H", "2i", 0.1995, 0.3771, 0.4079], ["H", "2i", 0.2891, 0.4693, 0.8022], ["H", "2i", 0.2776, 0.6416, 0.2535], ["H", "2i", 0.3456, 0.2242, 0.2801], ["H", "2i", 0.422, 0.4203, 0.9443], ["H", "2i", 0.4342, 0.5771, 0.3862], ["O", "2i", 0.2076, 0.3058, 0.648], ["N", "2i", 0.2393, 0.1021, 0.5066], ["N", "2i", 0.2683, 0.7833, 0.6088], ["N", "2i", 0.2605, 0.7777, 0.9835], ["N", "2i", 0.2659, 0.6971, 0.8737], ["S", "2i", 0.2661, 0.9038, 0.3176]], "relaxed_in": "r²SCAN+rVV10", "starting_structure": "a measured one from the Crystallography Open Database"}, "ground_state": {"method": "r²SCAN+rVV10", "program": "dft", "energy_above_hull_meV_per_atom": 200, "band_gap_eV": 3.4, "magnetic_order": "none"}, "notes_on_the_results": {"notes": ["Spin–orbit coupling doesn't change the gap in r²SCAN on this structure, and so is taken not to change HSE06's.", "The remaining notes are on the crystal's structure and ground state.", "Its volume ends 7% smaller than in the measured structure from which it began. The calculation leaves out thermal and zero-point expansion."]}, "run_times": {"this_property": ["HSE06 single point with band energies (52 atoms, 12 k-points, bands at 6 k-points): 47 s on 16 vCPUs (Intel Xeon).", "r²SCAN single point, 2 runs (52 atoms): 5 s (24 k-points) and 26 s (90 k-points) on 16 vCPUs.", "r²SCAN single point with band energies, 3 runs (52 atoms, 24 k-points): from 12 s (bands at 15 k-points) to 43 s (bands at 92 k-points) on 16 vCPUs (Intel Xeon), summing to 68 s.", "r²SCAN+SOC single point with band energies (52 atoms, 24 k-points, with a search for the band edges over many further k-points): 47 s on 16 vCPUs (Intel Xeon).", "Together these used 51 vCPU-minutes.", "Of these, the runs added for a study of the band edges with spin–orbit coupling (methods run: r²SCAN, r²SCAN+SOC) used 39 vCPU-minutes.", "A calculation may also rest on runs that weren't added for it."]}}